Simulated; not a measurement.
{"formula": "FeBr3", "space_group": "R-3", "property": "magnetic ordering temperature, exchange couplings and magnons", "method": {"name": "r²SCAN+U+rVV10 (U = 2.5 eV on Fe) fit to collinear orders' energies, with a classical Monte Carlo", "program": "The DFT code and UppASD 6.0.2", "known_error": "On oxides and fluorides with a U it was mostly too low, and came within a quarter of the measured ordering temperature for 7 of 9 in our first test but only 1 of 11 in a second, where it gave 0.1 to 2 times the measured one, and it was far too high for a ferromagnetic iodide."}, "notes": ["The couplings are from the energies of collinear orders, with the relaxed crystal held. 14 runs were made, in cells of up to 32 atoms. The k-meshes have 16 to 50 points.", "The Curie–Weiss temperature is much rougher than an ordering temperature, and can have the wrong sign where couplings compete.", "With the same couplings, quantum spins S would have mean-field and Curie–Weiss temperatures (S + 1)/S times as large as these classical ones.", "With a U the couplings and magnons may still be too strong. Classical spins order too low, which can hide that in the temperature.", "The remaining notes are on the crystal's structure and ground state.", "In our tests on five chlorides and bromides, the gap in r²SCAN with a U was up to 1.5 eV too narrow.", "r²SCAN+U+rVV10 can choose the wrong magnetic order, or give one to a crystal that really has none."], "caution": "Some of these results are doubtful; see the notes after them.", "structure": {"cell": {"a": 6.43, "c": 18.416}, "sites": [["Fe", "6c", 0, 0, 0.1664], ["Br", "18f", 0.0009, 0.3529, 0.4202]], "relaxed_in": "r²SCAN+U+rVV10 (U = 2.5 eV on Fe)", "starting_structure": "a calculated one from the Materials Project"}, "values": {"neel_temperature_K": null}, "ground_state": {"method": "r²SCAN+U+rVV10", "program": "dft", "energy_above_hull_meV_per_atom": 0, "magnetic_order": "antiferromagnetic"}, "notes_on_the_results": {"notes": ["The fit is too poor for any of the figures below to be given as a value. Such a misfit comes from couplings of more than two spins, from orbitals that are filled differently in different orders, or from longer couplings than could be fitted.", "They are fitted to E = −Σ J e·e over pairs of unit vectors, so a positive J favours parallel spins. There are 6 couplings, out to 7.4 Å, which take in those of longer bonds. Of the couplings, 4 are too small to tell from none, and taken as none. The fit misses the energies by 2.4 meV per spin, where those energies span 20 meV per spin. The spins are Fe 5.0 μB, by the orders' net moments.", "The chief couplings in meV, each with the first atom's number of such neighbours and how their spins lie: Fe–Fe +4.29 (3 at 3.71 Å, parallel), −1.23 (6 at 7.17 Å, opposed).", "All of one atom's couplings add up to: Fe +20.2 meV. In such a sum each counts as positive where it favours this order. In the model, parallel spins lie 7.4 meV per spin above this order, with the structure held.", "In the model this order is stable against every small turn, so no spiral, canting or other order lies lower.", "In a classical Monte Carlo (UppASD) it orders at 58 K, against 78 K in mean field. The Curie–Weiss temperature is +21 K.", "Magnons, by UppASD's linear spin-wave theory without anisotropy: their band is 13 meV wide, and long waves travel at 2.7 km/s in the fastest direction and 1.9 in the slowest."]}, "run_times": {"this_property": ["r²SCAN+U+rVV10 single point, 5 runs (spin-polarised): from 7 s to 11 s (both of those: 8 atoms, 50 k-points) on 4 vCPUs (AMD EPYC), summing to 48 s.", "r²SCAN+U+rVV10 single point, 9 runs (spin-polarised): from 6 s (16 atoms, 24 k-points) to 11 s (32 atoms, 16 k-points) on 16 vCPUs, summing to 77 s.", "UppASD, classical Heisenberg Monte Carlo temperature scan with the model's ground state and spin waves (4 spins and 18 couplings per cell, supercells of some thousands of spins): 27 s on 16 vCPUs (AMD EPYC).", "Together these used 31 vCPU-minutes."]}}